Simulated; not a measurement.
{"material": "amorphous Ge₁₅Te₄₆Se₃₉", "nominal_atomic_percent": {"Ge": 15.0, "Se": 39.0, "Te": 46.0}, "how_its_cells_were_made": "A learned potential (a NEP) cooled 6 melts of about 100 atoms (starting temperature 1200 K) at 0.7 K/ps, under 0.3 GPa, and another, PET-MAD, annealed them. VASP, in r²SCAN+rVV10 without spin, then relaxed each glass's atoms and volume at 0 K. The melts were cooled under a load, which was chosen to bring six trial glasses near their measured densities. So fast a quench leaves more disorder than a real glass has, and the composition may really crystallise or unmix.", "cell": "Number 2 of 6. One cell's values scatter about the glass's.", "atoms_in_the_cell": {"Ge": 15, "Se": 39, "Te": 46}, "structure": {"method": "A learned potential's quench, last relaxed in r²SCAN+rVV10 by our DFT code.", "cubic_cell_side_angstrom": 14.9, "positions_angstrom": {"Ge": [[8.96, 13.08, 12.55], [4.97, 6.02, 5.81], [0.76, 12.12, 1.88], [10.04, 9.6, 13.51], [10.94, 3.65, 7.32], [6.07, 5.55, 11.4], [9.35, 1.45, 14.65], [5.58, 7.62, 9.13], [12.35, 14.39, 12.86], [3.56, 4.86, 13.91], [4.54, 3.63, 6.5], [7.82, 2.03, 6.39], [9.28, 4.36, 10.43], [10.97, 4.08, 12.88], [6.23, 3.7, 3.55]], "Se": [[9.33, 5.22, 8.19], [5.65, 6.02, 3.5], [12.72, 10.02, 3.96], [8.23, 3.77, 4.83], [13.18, 4.27, 13.73], [7.35, 12.11, 11.03], [7.37, 7.42, 10.71], [3.4, 4.1, 1.28], [2.49, 14.75, 6.7], [10.26, 6.06, 11.76], [10.68, 2.54, 11.08], [10.85, 13.59, 11.21], [7.57, 0.15, 4.93], [12.02, 13.62, 6.27], [4.32, 5.72, 9.79], [9.59, 11.79, 14.51], [2.98, 7.31, 5.96], [7.95, 0.28, 13.12], [11.45, 4.05, 5.07], [5.6, 6.02, 13.72], [3.8, 3.14, 12.27], [2.91, 11.39, 2.7], [11.61, 0.72, 14.8], [7.21, 3.51, 11.22], [4.47, 2.43, 4.47], [8.65, 7.97, 14.6], [9.51, 8.9, 8.21], [12.95, 3.97, 8.57], [8.36, 1.19, 1.92], [9.79, 1.56, 7.67], [13.85, 0.84, 11.58], [13.62, 12.56, 13.65], [9.7, 9.98, 11.26], [6.1, 2.61, 7.96], [6.56, 7.37, 6.97], [5.85, 10.14, 0.52], [9.27, 3.81, 14.49], [1.49, 6.02, 13.78], [6.5, 2.63, 1.42]], "Te": [[0.75, 13.86, 14.78], [12.81, 4.49, 1.34], [10.58, 11.43, 4.4], [0.61, 8.11, 2.4], [0.53, 8.99, 10.51], [12.49, 6.54, 8.68], [5.84, 14.01, 10.17], [12.78, 11.5, 7.7], [11.34, 0.81, 4.0], [4.99, 12.25, 14.07], [3.19, 9.06, 1.71], [10.04, 11.36, 8.43], [0.31, 2.43, 4.89], [10.93, 13.39, 2.49], [12.64, 9.67, 10.87], [7.48, 10.98, 2.29], [2.05, 12.42, 7.46], [14.82, 13.42, 4.03], [1.92, 5.86, 4.13], [1.94, 12.3, 11.12], [12.49, 8.15, 5.93], [14.1, 4.98, 4.95], [9.64, 8.22, 2.0], [0.22, 7.19, 8.18], [14.33, 10.2, 0.8], [7.67, 13.07, 6.53], [9.75, 8.17, 5.73], [2.08, 3.67, 7.43], [0.95, 6.0, 11.24], [12.41, 8.4, 13.45], [5.32, 11.75, 5.94], [3.71, 14.29, 11.93], [1.77, 2.17, 0.68], [0.27, 11.11, 5.58], [1.97, 10.3, 13.06], [12.27, 7.2, 1.65], [2.98, 0.09, 2.02], [4.47, 9.95, 9.5], [5.38, 14.42, 0.75], [6.49, 9.71, 4.48], [1.37, 3.11, 11.51], [13.99, 13.91, 9.72], [13.55, 0.52, 7.46], [2.08, 1.39, 8.98], [4.4, 9.14, 12.15], [13.8, 1.35, 2.73]]}}, "density": {"method": "The volume that VASP's r²SCAN+rVV10 gave after the learned potential's quench.", "known_error": "It was about 4% under the measured density in 32 chalcogenide glasses and films.", "g_per_cm3": 5.04}, "thermal_conductivity": {"method": "Calculated by the harmonic theory of Allen and Feldman, in r²SCAN+rVV10 without spin, by our plane-wave PAW DFT code. That relaxed the cell's atoms again at its volume, to 0.003 eV/Å, and found its force constants by perturbation theory, at 300 eV and Γ. They were interpolated to 4×4×4 wavevectors. The long-ranged forces of the Born charges are left out in this cell, where the filled and empty levels at that k-point, which may be a defect's, lie within 0.5 eV, and the levels there are smeared by 0.05 eV. A mode's diffusivity sums its couplings to the others by the heat flux, and we gave that sum's delta function a Gaussian's standard deviation of 0.3 meV, which is four spacings of the lower half of the modes. The modes have Bose–Einstein statistics, and the structure is frozen at every temperature. Anharmonicity, the long free paths of sound waves, any electrons' heat and a film's interfaces are left out.", "known_error": "It usually reads low, and it failed its check on changes. For about 35 chalcogenide glasses and films at room temperature, it gave a median of about 0.75 of the measured value, and 0.6 to 1.15 for eight in ten. Most bulk selenides read about 0.7, as did Ge₂Sb₂Te₅, the best-measured film, while one laboratory's films and two Te-rich glasses mostly read high. It followed the changes among bulk Ge–Ga–Se glasses, but among like tellurides it did worse than assuming none. Other temperatures are unchecked, and many such glasses soften or crystallise below 600 K.", "cautions": ["Some of these results are doubtful; see the notes after them."], "at_300_k_w_per_m_k": 0.129, "along_x_y_and_z_at_300_k_w_per_m_k": [0.133, 0.129, 0.125], "by_temperature_w_per_m_k": {"100 K": 0.122, "150 K": 0.126, "200 K": 0.128, "250 K": 0.129, "300 K": 0.129, "400 K": 0.13, "500 K": 0.13, "600 K": 0.13}, "notes_on_the_results": {"cautions": ["In this cell, some interpolated modes away from Γ are imaginary, and are left out."]}}, "run_times": ["r²SCAN+rVV10 relaxation, perturbation theory and Allen–Feldman sums in our DFT code (100 atoms): 2,558 s on 16 vCPUs (AMD EPYC)."]}